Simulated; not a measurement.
{"formula": "BaBr2", "space_group": "P-62m", "property": "orbital make-up of the electronic states", "method": {"name": "r²SCAN+rVV10, with Löwdin's projections of the states", "program": "our DFT code", "known_error": "In our tests on 61 crystals, our DFT code and VASP agreed within 0.05 eV on a centre and 1 point on a share nine times in ten, but another choice of orbitals often changes a share by 10 to 60% of itself, and typically moves a centre by 0.1 eV, or by 0.3 for an early metal's d and 0.7 for a metal's p."}, "notes": ["Our DFT code projects the states on free atoms' orbitals, made orthogonal by Löwdin's method, and our own script averages over energy, so counts and shares are approximate.", "A shell's centre is the mean energy of the middle 80% of its filled states, over all its element's atoms, and its marks are the means around their 10% and 90% points. Its count includes its share of the bonds, so a formally empty shell has one too.", "Energies are from the valence-band top, and states are counted down to −17 eV. A shell may have gaps between its marks, so its centre is a mean and needn't be a level. Weight in a distant band can pull a mark far out, and the centre too.", "The shares of the highest filled and the lowest empty state are means over any states that are degenerate with them. Those within 0.3 eV can differ, since a flatter band nearby can outweigh that state.", "The rest of the states lies in shells that aren't named, such as most elements' outer s, or in no orbital, as between the atoms. Most metals' empty p shells aren't projected on, so their neighbours' counts and shares take in part of that weight.", "The empty d shell of Ba is projected on for the shares, and not for the counts.", "The d shell of Ba is wide enough to take in part of the neighbours' states, so its weight in the filled states can be too high.", "These states are calculated without spin–orbit coupling, which would split Ba 5p and Br 4p.", "The remaining notes are on the crystal's structure and ground state.", "The gap of a halide in r²SCAN+rVV10 is typically 25 to 35% too narrow, by our tests."], "values": {"filled_shells": {"Ba 5p": {"electrons_per_atom": 6.0, "centre_eV": -11.21, "lower_mark_eV": -11.7, "upper_mark_eV": -10.8}, "Br 4p": {"electrons_per_atom": 5.8, "centre_eV": -1.15, "lower_mark_eV": -2.2, "upper_mark_eV": -0.3}}, "shares_within_0.3_eV_of_the_valence_band_top_percent": {"Br 4p": 96, "Ba 5d": 2, "the rest": 1}, "shares_within_0.3_eV_of_the_conduction_band_bottom_percent": {"Ba 5d": 82, "Br 4p": 2, "the rest": 16}, "shares_of_the_highest_filled_state_percent": {"Br 4p": 97, "Ba 5d": 1, "the rest": 2}, "shares_of_the_lowest_empty_state_percent": {"Ba 5d": 81, "Br 4p": 1, "the rest": 18}}, "structure": {"cell": {"a": 8.482, "c": 4.826}, "sites": [["Ba", "1a", 0, 0, 0], ["Ba", "2d", "1/3", "2/3", 0.5], ["Br", "3f", 0.4093, 0, 0], ["Br", "3g", 0.7435, 0, 0.5]], "relaxed_in": "r²SCAN+rVV10", "starting_structure": "a calculated one from the Materials Cloud three-dimensional crystals database, as copied in the data set Massive Atomic Diversity"}, "ground_state": {"method": "r²SCAN+rVV10", "program": "our DFT code", "energy_above_hull_meV_per_atom": 0, "magnetic_order": "none"}, "notes_on_the_results": {"notes": ["The highest energy at which Ba 5p holds most of the states is −10.60 eV, and the next band begins 8.10 eV above that."]}, "run_times": {"this_property": ["Our DFT code, r²SCAN+rVV10 single point with density of states, 2 runs (9 atoms, 80 k-points, 768-point k-mesh for the density of states): 17 to 20 s each on 16 vCPUs (AMD EPYC).", "Of these, the runs added for the analysis of the shells (methods run: r²SCAN+rVV10) used 5.3 vCPU-minutes.", "Of these, the runs added for the analysis of the band edges (methods run: r²SCAN+rVV10) used 4.5 vCPU-minutes.", "A calculation may also rest on runs that weren't added for it."]}}